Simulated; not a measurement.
{"formula": "LiSrB9O15", "space_group": "R3c", "property": "orbital make-up of the electronic states", "method": {"name": "r²SCAN, with Löwdin's projections of the states", "program": "our DFT code", "known_error": "In our tests on 61 crystals, our DFT code and VASP agreed within 0.05 eV on a centre and 1 point on a share nine times in ten, but another choice of orbitals often changes a share by 10 to 60% of itself, and typically moves a centre by 0.1 eV, or by 0.3 for an early metal's d and 0.7 for a metal's p."}, "notes": ["Our DFT code projects the states on free atoms' orbitals, made orthogonal by Löwdin's method, and our own script averages over energy, so counts and shares are approximate.", "A shell's centre is the mean energy of the middle 80% of its filled states, over all its element's atoms, and its marks are the means around their 10% and 90% points. Its count includes its share of the bonds, so a formally empty shell has one too.", "What a shell has below the lowest energy that is counted, as in the 2s bands of N, O and F, is left out, so its count can be short.", "Energies are from the valence-band top, and states are counted down to −12 eV. A shell may have gaps between its marks, so its centre is a mean and needn't be a level. Weight in a distant band can pull a mark far out, and the centre too.", "The shares of the highest filled and the lowest empty state are means over any states that are degenerate with them. Those within 0.3 eV can differ, since a flatter band nearby can outweigh that state.", "The empty d shell of Sr is projected on for the shares, and not for the counts.", "The d shell of Sr is wide enough to take in part of the neighbours' states, so its weight in the filled states can be too high.", "The remaining notes are on the crystal's structure and ground state.", "The gap in r²SCAN is typically 20 to 30% too narrow, by our tests."], "caution": "Some of these results are doubtful; see the notes after them.", "structure": {"cell": {"a": 10.623, "c": 17.6}, "sites": [["Li", "6a", 0, 0, 0.0001], ["Sr", "6a", 0, 0, 0.231], ["B", "18b", 0.062, 0.2685, 0.3957], ["B", "18b", 0.1072, 0.3357, 0.7892], ["B", "18b", 0.1251, 0.3954, 0.1828], ["O", "18b", 0.0005, 0.1722, 0.4565], ["O", "18b", 0.0113, 0.2587, 0.1767], ["O", "18b", 0.0845, 0.4054, 0.4033], ["O", "18b", 0.0993, 0.2255, 0.3314], ["O", "18b", 0.2114, 0.4435, 0.2448]], "relaxed_in": "r²SCAN", "starting_structure": "a measured one from the Crystallography Open Database"}, "values": {"filled_shells": {"B 2p": {"electrons_per_atom": 1.1, "centre_eV": -4.84, "lower_mark_eV": -7.4, "upper_mark_eV": -2.1}, "O 2p": {"electrons_per_atom": 4.9, "centre_eV": -2.97, "lower_mark_eV": -7.2, "upper_mark_eV": -0.4}}, "shares_within_0.3_eV_of_the_valence_band_top_percent": {"O 2p": 97, "B 2p": 1, "the rest": 1}, "shares_within_0.3_eV_of_the_conduction_band_bottom_percent": {"B 2p": 4, "O 2p": 2, "Sr 4d": 1, "the rest": 93}, "shares_of_the_highest_filled_state_percent": {"O 2p": 98, "B 2p": 1, "the rest": 1}, "shares_of_the_lowest_empty_state_percent": {"B 2p": 1, "O 2p": 1, "the rest": 97}}, "ground_state": {"method": "r²SCAN", "program": "our DFT code", "energy_above_hull_meV_per_atom": 1, "magnetic_order": "none"}, "notes_on_the_results": {"notes": ["The rest of the states lies in shells that aren't named, such as most elements' outer s, or in no orbital, as between the atoms. At the conduction-band bottom it is so large that the named shells are a poor description. Most metals' empty p shells aren't projected on, so their neighbours' counts and shares take in part of that weight."]}, "run_times": {"this_property": ["Our DFT code, r²SCAN single point with density of states, 2 runs (52 atoms, 3×3×3 k-mesh, 7×7×7 k-mesh for the density of states): 85 s to 3.2 min each on 16 vCPUs.", "Of these, the runs added for the analysis of the shells (methods run: r²SCAN) used 23 vCPU-minutes.", "Of these, the runs added for the analysis of the band edges (methods run: r²SCAN) used 52 vCPU-minutes.", "A calculation may also rest on runs that weren't added for it."]}}